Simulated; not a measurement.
{"formula": "Li(O2)4", "space_group": "R-3m", "property": "relaxed structure and formation energy", "method": {"name": "r²SCAN+rVV10", "program": "dft", "known_error": "On layered crystals in our tests, it missed measured formation enthalpies by 0.08 eV per atom and volumes by 1.9% on average. Its competing phases and elements may have used one too. Put on one zero, their energies agreed within 0.13 meV per atom in nine of ten, but about one magnetic run in fifty ended in another state."}, "notes": ["DFT took every step of the relaxation. No distortion of lower symmetry was looked for, except any that an order of spins or orbitals brings, so the crystal may be unstable against one.", "The hull is built from a list of measured and predicted phases of these elements, in the same method. Most of those were relaxed by a learned potential and then loosely by DFT, which in a few left the potential's cell as it was.", "A label such as O1 counts that element's sites, in the structure's order.", "The formation energy is relative to bcc Li and O₂ molecules.", "r²SCAN+rVV10 can give a metal moments that are too large, or that the real one lacks, and can choose the wrong order."], "caution": "Some of these results are doubtful; see the notes after them.", "structure": {"cell": {"a": 5.662, "c": 11.28}, "sites": [["Li", "3a", 0, 0, 0], ["O", "6c", 0, 0, 0.4467], ["O", "18h", 0.1653, 0.8347, 0.7784]], "relaxed_in": "r²SCAN+rVV10", "before_relaxation": {"source": "a calculated one from the Materials Project", "space_group": "P1", "cell": {"a": 4.477, "b": 5.526, "c": 5.527, "alpha": 70.19, "beta": 71.72, "gamma": 69.91}, "sites": [["Li", "1a", 0, 0, 0], ["O", "1a", 0.3712, 0.3325, 0.2367], ["O", "1a", 0.3862, 0.8384, 0.1529], ["O", "1a", 0.4024, 0.8345, 0.7381], ["O", "1a", 0.408, 0.4086, 0.8318], ["O", "1a", 0.6727, 0.26, 0.2153], ["O", "1a", 0.6961, 0.7672, 0.0803], ["O", "1a", 0.7039, 0.7711, 0.7073], ["O", "1a", 0.7121, 0.3451, 0.7777]]}}, "values": {"formation_energy_eV_per_atom": -0.358, "energy_above_hull_meV_per_atom": 44, "cohesive_energy_eV_per_atom": 3.07, "band_gap_eV": 0.0, "states_at_fermi_level_per_eV_per_atom": 0.03, "unenhanced_sommerfeld_coefficient_mJ_per_K2_per_mol_of_atoms": 0.06, "density_g_per_cm3": 2.15, "volume_Å3_per_atom": 11.6, "magnetic_order": "ferrimagnetic", "kind_of_order_is_decided_in_this_method": false, "net_moment_μB_per_formula_unit": 3.0, "dimensions_of_bonding": 3, "is_polar": false, "nearest_neighbours_Å": {"O–O": 1.2, "Li–O": 2.07}, "neighbours": {"Li": "6 O at 2.07 Å [LiO₆ octahedron, angles 87 to 93°]", "O1": "1 O at 1.20 Å", "O2": "1 O at 1.24 Å and 1 Li at 2.07 Å"}, "lowest_mixture_of_other_formulas": [{"formula": "O2", "space_group": "P4_2/mnm", "share_of_atoms": 0.778, "formation_energy_eV_per_atom": -0.069, "structure_is_from": "the Materials Project"}, {"formula": "Li2O2", "space_group": "P6_3/mmc", "share_of_atoms": 0.222, "formation_energy_eV_per_atom": -1.566, "structure_is_from": "the Materials Project"}], "energy_above_that_mixture_meV_per_atom": 44}, "notes_on_the_results": {"notes": ["The states at the Fermi level are averaged over about 0.1 eV. Its bands overlap so little that this average may be what gives it most of them, so they and the Sommerfeld coefficient are only rough.", "The crystal's relaxation began in space group P1 with 9 atoms in the primitive cell, and ended within 0.03 Å of the higher symmetry of space group R-3m.", "The crystal's strongest bonds, judged by their lengths, formed chains before its relaxation, and now form a three-dimensional network. A bond that joins them, Li–O, has shortened from 4.73 to 2.07 Å.", "Started from a learned potential's guess instead, DFT relaxes the crystal into another form, which isn't clearly lower.", "Learned potentials relaxed some other structures of this formula and put them higher, and DFT didn't calculate them, so one may still be lower.", "The magnetic order is undecided, since the lowest states are too close to rank with confidence.", "Any gap is under 0.05 eV, as the valence and conduction bands touch or nearly do. They are at most 0.01 eV apart. The crystal's O₂ or O₃ groups have unpaired electrons, which r²SCAN+rVV10 spreads into a band. The superoxides of K, Rb and Cs are really insulators (Kováčik et al., 2012, arXiv:1206.1423), and this crystal may well be one too."]}, "run_times": {"relaxation_and_ground_state": ["The learned potential PET-MAD, first guess at the structure, which DFT may not use (9 atoms): 12 s on 4 vCPUs (Intel Xeon).", "r²SCAN+rVV10 single point, 2 runs (9 atoms): 7 s (175 k-points, light settings) and 24 s (100 k-points, spin-polarised) on 4 vCPUs (AMD EPYC).", "r²SCAN+rVV10 single point, 59 runs (light settings): from 5 s (9 atoms, 192 k-points, spin-polarised) to 14 s (18 atoms, 144 k-points, spin-polarised) on 16 vCPUs (AMD EPYC), summing to 8.1 min.", "r²SCAN+rVV10 relaxation, 33 runs (spin-polarised): from 7 s (9 atoms, 175 k-points, 2 steps) to 1.7 min (9 atoms, 441 k-points, 22 steps) on 16 vCPUs (AMD EPYC), summing to 20 min.", "r²SCAN+rVV10 single point (9 atoms, 80 k-points, spin-polarised): 91 s on 4 vCPUs (AMD EPYC).", "r²SCAN+rVV10 single point, 11 runs (spin-polarised, light settings): from 11 s (9 atoms, 175 k-points) to 78 s (9 atoms, 252 k-points) on 16 vCPUs (AMD EPYC), summing to 5.1 min.", "r²SCAN+rVV10 relaxation (9 atoms, 80 k-points, spin-polarised, 13 steps): 2.1 min on 16 vCPUs (AMD EPYC).", "r²SCAN+rVV10 single point with band energies, 5 runs (9 atoms, 392 k-points, spin-polarised): from 13 s (bands at 14 k-points) to 24 s (bands at 636 k-points) on 16 vCPUs (AMD EPYC), summing to 81 s.", "Together these used 9.9 vCPU-hours."]}}